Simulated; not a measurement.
{"formula": "BaAu12Al6", "space_group": "R-3m", "property": "Mössbauer parameters", "of": {"nucleus": "197Au"}, "method": {"name": "r²SCAN", "program": "dft", "known_error": "Those of linear gold(I) were 11 to 38% too small, and those of square-planar gold(III) up to 1.9 mm/s off, most of all where the measured one is near zero."}, "notes": ["Spin–orbit coupling is left out, which can move the gradients at and beside Au. In our tests it moved some heavy elements' by next to nothing, and Bi's in Bi₂Se₃ by over half.", "The line was fitted to shifts from −1.47 to +2.45 mm/s, so one outside that range may be further off."], "caution": "Some of these results are doubtful; see the notes after them.", "structure": {"cell": {"a": 11.791, "c": 8.988}, "sites": [["Ba", "3a", 0, 0, 0], ["Au", "18g", 0.3812, 0, 0.5], ["Au", "18h", 0.0868, 0.9132, 0.3099], ["Al", "18h", 0.1379, 0.8621, 0.587]], "relaxed_in": "r²SCAN", "starting_structure": "a calculated one from the Alexandria database"}, "values": {"sites": {"Au1": {"isomer_shift_mm_per_s": null, "quadrupole_splitting_mm_per_s": 0.86, "Vzz_1e21_V_per_m2": 7.69, "asymmetry": 0.58, "Vzz_axis": "at 64° to its shortest bond (to Al)"}, "Au2": {"isomer_shift_mm_per_s": null, "quadrupole_splitting_mm_per_s": 1.67, "Vzz_1e21_V_per_m2": 15.6, "asymmetry": 0.27, "Vzz_axis": "at 78° to its shortest bond (to Al)"}}}, "ground_state": {"method": "r²SCAN", "program": "dft", "energy_above_hull_meV_per_atom": 79, "magnetic_order": "none"}, "notes_on_the_results": {"notes": ["The parameters are for atoms at rest. Velocities are for the γ ray of 77.3 keV. The splitting has the sign of eQVzz, for the ground level's tabulated quadrupole moment Q of +547 mb (Stone, IAEA, INDC(NDS)-0833, 2021). A site's number counts its element's sites in the structure's order.", "At Au1 the isomer shift comes out as +3.08 mm/s.", "At Au1, a coarser mesh of k-points changes the quadrupole splitting by 0.04 mm/s.", "At Au2 the isomer shift comes out as +3.28 mm/s.", "By Löwdin's projections in the DFT code, Au1's d orbitals hold 9.64 electrons, and dxy + dx²−y² − (dxz + dyz)/2 − dz² is −0.01, with z along the axis of Vzz; Au2's d orbitals hold 9.67 electrons, and dxy + dx²−y² − (dxz + dyz)/2 − dz² is −0.02, with z along the axis of Vzz. These counts move charge from anions to cations, so they compare only between sites with like neighbours, and to about 0.03 electron. A positive imbalance makes Vzz more positive, but uneven p orbitals, which aren't counted, often outweigh it.", "The isomer shift is against a source in Pt, from the density at the nucleus by a straight line that is fitted to the measured shifts of 12 sites. It misses those by nearly a fifth of their range, so the shift isn't given as a value."]}, "run_times": {"this_property": ["r²SCAN single point with electric field gradients (19 atoms, 9×9×9 k-mesh): 1.8 min on 4 vCPUs (Intel Xeon).", "r²SCAN single point with electric field gradients on a coarser k-mesh as a check (19 atoms, 7×7×7 k-mesh): 91 s on 4 vCPUs (Intel Xeon).", "r²SCAN single point (19 atoms, 7×7×7 k-mesh): 40 s on 16 vCPUs (Intel Xeon).", "Together these used 24 vCPU-minutes."]}}